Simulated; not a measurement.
{"formula": "CaBr2·6H2O", "space_group": "P321", "property": "point defect", "of": {"defect": "H vacancy", "site": ["H", "6g", 0.0968, 0.4229, 0.0984]}, "method": {"name": "HSE06 supercell at one k-point, with the atoms held where r²SCAN+rVV10 left them after a search in PBEsol, and corrected for its size", "program": "VASP 6.6.1, with our DFT code for the band gap and the permittivities, and pydefect 0.10.1 for the correction"}, "notes": ["Only the nearest neighbours are listed, so longer bonds may be left out.", "The remaining notes are on the crystal's structure and ground state.", "The gap in r²SCAN+rVV10 is typically 20 to 30% too narrow, by our tests."], "caution": "Some of these results are doubtful; see the notes after them.", "structure": {"cell": {"a": 8.053, "c": 3.903}, "sites": [["Ca", "1a", 0, 0, 0], ["O", "3e", 0.3015, 0, 0], ["O", "3f", 0.7952, 0, 0.5], ["H", "6g", 0.0968, 0.4229, 0.0984], ["H", "6g", 0.1097, 0.7759, 0.5286], ["Br", "2d", "1/3", "2/3", 0.4447]], "relaxed_in": "r²SCAN+rVV10", "starting_structure": "a measured one from the Crystallography Open Database"}, "values": {"host_band_gap_eV": 5.37, "stable_charges": [1, -1], "further_charges_may_be_stable": true, "transition_levels": [{"charges": "+1/-1", "above_valence_band_eV": 1.18, "below_conduction_band_eV": 4.19}]}, "ground_state": {"method": "r²SCAN+rVV10", "program": "our DFT code", "energy_above_hull_meV_per_atom": 0, "magnetic_order": "none"}, "notes_on_the_results": {"notes": ["Charges from +1 to −1 were calculated, in a supercell of 126 atoms whose images lie 11.2 Å apart. There, at one mean-value k-point, away from Γ, VASP relaxed six defect structures with PBEsol, and then, with r²SCAN+rVV10, the best at each charge that the defect held. A relaxation stops, often at its first step in the second functional, once it is predicted to gain under 4 meV more in the first or 8 meV in the second, and that gain is counted. One that runs out of steps may have up to 50 meV left. The size correction (after Kumagai and Oba) uses a static permittivity of 5.4 to 9.3 by axis. Of two sites it is on the one that is lowest at a charge of −1, by 0.09 eV in PBEsol. Its other charges were started only there, and on another site its levels may differ.", "VASP then ran HSE06 on three of the defect's structures and on the perfect cell, with the atoms held. Those are the states that were stable in r²SCAN or might become so, and the hybrid hasn't tested any other charge. The valence-band top is the perfect cell's highest level, moved by r²SCAN's step from its k-point to the true top, and the gap of 5.4 eV is HSE06's by our DFT code.", "As the Fermi level rises through the gap, the defect's charge goes from +1 to −1. (+1/−1) lies 1.18 eV above the valence-band top and 4.19 eV below the conduction-band bottom. It takes more than one electron at once, but there the charge 0 lies 0.07 eV higher, so near that a negative U isn't shown.", "Counting from the valence-band top, the study from r²SCAN+rVV10's energies, in the same gap, has (+1/0) at 0.97 eV; (0/−1) at 1.08 eV.", "At a charge of −1, one H atom nearby moves 1.1 Å, to lie between two empty sites, and then has 1 O at 1.04 Å. At a charge of +1, one Br atom nearby moves 1.3 Å towards the site, and then has 1 O at 1.83 Å.", "HSE06 often makes so wide a gap too narrow, by a few tenths of an eV or, in the widest, by over 2 eV, so levels may lie further from one edge or both than is given, and one just inside the true gap may be missed.", "The remaining notes are on the crystal's structure and ground state.", "Its volume ends 5% smaller than in the measured structure from which it began. The calculation leaves out thermal and zero-point expansion."], "on_the_method": {"known_error": "This sort of defect wasn't checked systematically, but donors' levels deeper than 0.1 eV were 0.3 eV from measured ones on average, and anion vacancies' 0.5 eV."}}, "run_times": {"this_property": ["Our DFT code, r²SCAN single point, 2 runs (21 atoms): 8 s (45 k-points) and 10 s (250 k-points) on 4 vCPUs (AMD EPYC).", "Our DFT code, r²SCAN single point with band energies (21 atoms, 45 k-points, bands at 71 k-points): 7 s on 16 vCPUs (AMD EPYC).", "Our DFT code, r²SCAN single point with band energies (21 atoms, 45 k-points, bands at 4 k-points): 9 s on 4 vCPUs (AMD EPYC).", "Our DFT code, HSE06 single point (21 atoms, 36 k-points): 20 s on 16 vCPUs (Intel Xeon).", "Our DFT code, r²SCAN single point with band energies (21 atoms, 128 k-points, bands at 4 k-points): 12 s on 4 vCPUs (AMD EPYC).", "Our DFT code, r²SCAN DFPT Γ-point phonons, permittivity and Born charges with their ground state (21 atoms, 45 k-points, further k-points of its own for the field's response): 29 s on 16 vCPUs (AMD EPYC).", "pydefect, finite-size charge corrections, 7 runs: 2 to 4 s each on 4 vCPUs, summing to 22 s.", "Its runs, timed or not, include those on the perfect crystal, and the semilocal search for the defect's structures."]}}